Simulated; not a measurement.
{"formula": "Na6MnS4", "space_group": "P6_3mc", "property": "magnetic ground state among collinear orders", "method": {"name": "r²SCAN", "program": "dft", "known_error": "On insulators without a U in our tests, it told rightly whether a magnet has a net moment or is an antiferromagnet in 124 of 135, missed measured ordered moments by 0.4 μB on average, and gave an order to 9 of 22 that really have none. Its competing phases and elements may have used one too. Put on one zero, their energies agreed within 0.13 meV per atom in nine of ten, but about one magnetic run in fifty ended in another state."}, "notes": ["The moments are spins alone, and a site's is that within a sphere whose radius is about 0.4 of its atom's shortest bond.", "A label such as S1 counts that element's sites, in the structure's order."], "caution": "Some of these results are doubtful; see the notes after them.", "structure": {"cell": {"a": 8.956, "c": 6.919}, "sites": [["Na", "6c", 0.1464, 0.8536, 0], ["Na", "6c", 0.4679, 0.5321, 0.3312], ["Mn", "2b", "1/3", "2/3", 0.7137], ["S", "2b", "1/3", "2/3", 0.0617], ["S", "6c", 0.1862, 0.8138, 0.6049]], "relaxed_in": "r²SCAN", "starting_structure": "a measured one from the Crystallography Open Database"}, "values": {"magnetic_order": "antiferromagnetic", "kind_of_order_is_decided_in_this_method": true, "net_moment_μB_per_formula_unit": 0.0, "site_moments_μB": {"Mn": [4.12, -4.12], "S1": [0.05, -0.05], "S2": [0.04, -0.04]}, "list_of_orders": [{"order": "the ground state's order (spins opposed in half of the Mn–Mn pairs at 6.22 Å)", "energy_meV_per_magnetic_atom": -1.2}, {"order": "spins opposed in 1/3 of the Mn–Mn pairs at 6.22 Å", "energy_meV_per_magnetic_atom": -0.9}, {"order": "spins opposed in 2/3 of the Mn–Mn pairs at 6.22 Å", "energy_meV_per_magnetic_atom": -0.8}, {"order": "spins opposed in all of the Mn–Mn pairs at 6.22 Å", "energy_meV_per_magnetic_atom": -0.1}, {"order": "parallel spins", "energy_meV_per_magnetic_atom": 0}]}, "ground_state": {"method": "r²SCAN", "program": "dft", "energy_above_hull_meV_per_atom": 0}, "notes_on_the_results": {"notes": ["By their coarse meshes of k-points, the list's energies can be several meV off.", "Learned potentials relaxed some other structures of this formula and put them higher, and DFT didn't calculate them, so one may still be lower.", "Spins are opposed in half of the Mn–Mn pairs at 6.22 Å and in all at 6.92 Å. With its spins parallel, the net moment is 5.00 μB per formula unit, which counts the spin outside the spheres too.", "This is the lowest state found from five collinear starts. The list's distances and energies, per Mn, are from rougher runs with fewer k-points, on the structure relaxed from parallel spins. With the full k-points, and relaxed only where that promised a gain, this state lies 1.2 meV per Mn below parallel spins. Relaxing this order promised next to no gain, so its structure is the one to which the parallel start relaxed.", "Without a U, the gap in r²SCAN of a compound with moments on an open d shell can be several times too narrow."]}}